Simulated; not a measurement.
{"formula": "Na2SnTeO6", "space_group": "P2_1/c", "property": "orbital make-up of the electronic states", "method": {"name": "r²SCAN, with Löwdin's projections of the states", "program": "our DFT code", "known_error": "In our tests on 61 crystals, our DFT code and VASP agreed within 0.05 eV on a centre and 1 point on a share nine times in ten, but another choice of orbitals often changes a share by 10 to 60% of itself, and typically moves a centre by 0.1 eV, or by 0.3 for an early metal's d and 0.7 for a metal's p."}, "notes": ["Our DFT code projects the states on free atoms' orbitals, made orthogonal by Löwdin's method, and our own script averages over energy, so counts and shares are approximate.", "A shell's centre is the mean energy of the middle 80% of its filled states, over all its element's atoms, and its marks are the means around their 10% and 90% points. Its count includes its share of the bonds, so a formally empty shell has one too.", "What a shell has below the lowest energy that is counted, as in the 2s bands of N, O and F, is left out, so its count can be short.", "Energies are from the valence-band top, and states are counted down to −12 eV, or −17 for Sn 5s and Te 5s. A shell may have gaps between its marks, so its centre is a mean and needn't be a level. Weight in a distant band can pull a mark far out, and the centre too.", "The shares of the highest filled and the lowest empty state are means over any states that are degenerate with them. Those within 0.3 eV can differ, since a flatter band nearby can outweigh that state.", "The rest of the states lies in shells that aren't named, such as most elements' outer s, or in no orbital, as between the atoms. Most metals' empty p shells aren't projected on, so their neighbours' counts and shares take in part of that weight.", "These states are calculated without spin–orbit coupling, which would split Sn 5p and Te 5p.", "The remaining notes are on the crystal's structure and ground state.", "A real form can lie above another if it is made at high pressure or temperature. DFT can also misrank two forms, as r²SCAN puts rutile above anatase, and hcp Co above bcc.", "The gap of an oxide of Zn, Cd, In or tetravalent Sn in r²SCAN is often half the real one."], "values": {"filled_shells": {"Sn 5s": {"electrons_per_atom": 0.6, "centre_eV": -6.8, "lower_mark_eV": -9.9, "upper_mark_eV": -2.5}, "Sn 5p": {"electrons_per_atom": 0.9, "centre_eV": -4.32, "lower_mark_eV": -7.7, "upper_mark_eV": -1.9}, "Te 5s": {"electrons_per_atom": 0.7, "centre_eV": -9.47, "lower_mark_eV": -10.4, "upper_mark_eV": -6.5}, "Te 5p": {"electrons_per_atom": 1.2, "centre_eV": -5.36, "lower_mark_eV": -7.1, "upper_mark_eV": -2.9}, "O 2p": {"electrons_per_atom": 5.1, "centre_eV": -1.99, "lower_mark_eV": -5.8, "upper_mark_eV": -0.4}}, "shares_within_0.3_eV_of_the_valence_band_top_percent": {"O 2p": 98, "the rest": 1}, "shares_within_0.3_eV_of_the_conduction_band_bottom_percent": {"O 2p": 43, "Sn 5s": 18, "Te 5s": 17, "the rest": 23}, "shares_of_the_highest_filled_state_percent": {"O 2p": 99, "the rest": 1}, "shares_of_the_lowest_empty_state_percent": {"O 2p": 43, "Sn 5s": 17, "Te 5s": 16, "the rest": 25}}, "structure": {"cell": {"a": 5.405, "b": 5.483, "c": 9.41, "beta": 125.07}, "sites": [["Na", "4e", 0.2406, 0.0409, 0.7498], ["Sn", "2a", 0, 0, 0], ["Te", "2d", 0.5, 0, 0.5], ["O", "4e", 0.1664, 0.1966, 0.4547], ["O", "4e", 0.2601, 0.7131, 0.4526], ["O", "4e", 0.3487, 0.0251, 0.2589]], "relaxed_in": "r²SCAN", "starting_structure": "a measured one from the Crystallography Open Database"}, "ground_state": {"method": "r²SCAN", "program": "our DFT code", "energy_above_hull_meV_per_atom": 43, "magnetic_order": "none"}, "notes_on_the_results": {"notes": ["The remaining notes are on the crystal's structure and ground state.", "The crystal lies 43 meV per atom above another structure of this formula, one from our own calculations in space group R3."]}, "run_times": {"this_property": ["Our DFT code, r²SCAN single point with density of states (20 atoms, 100 k-points, 800-point k-mesh for the density of states): 37 s on 16 vCPUs (AMD EPYC)."]}}